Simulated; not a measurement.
{"formula": "CaSc2S3", "space_group": "P-3m1", "property": "band gap", "method": {"name": "HSE06, without phonons or spin–orbit coupling", "program": "dft", "known_error": "In our tests HSE06 closed several narrow gaps, of up to 0.3 eV, and an optical one of 0.75 eV. A zero can also be false where the real crystal has a lower symmetry."}, "notes": ["The calculation keeps the crystal's symmetry, so it could miss a gap that needs orbitals or charges to order, or atoms to pair."], "values": {"band_gap_eV": 0.0}, "structure": {"cell": {"a": 3.786, "c": 9.287}, "sites": [["Ca", "1a", 0, 0, 0], ["Sc", "2d", "1/3", "2/3", 0.3515], ["S", "1b", 0, 0, 0.5], ["S", "2d", "1/3", "2/3", 0.8157]], "relaxed_in": "r²SCAN", "starting_structure": "a calculated one from the Open Quantum Materials Database"}, "ground_state": {"method": "r²SCAN", "program": "dft", "energy_above_hull_meV_per_atom": 26, "band_gap_eV": 0.0, "magnetic_order": "none"}, "run_times": {"this_property": ["HSE06 single point with band energies (6 atoms, 144 k-points, bands at 7 k-points): 20 s on 16 vCPUs (AMD EPYC)."]}}